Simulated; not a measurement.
{"series": "Al(CH3CH(CH3)O)Cl2* → AlCl2* + CH3CH(CH3)O*, on the clean faces of conductors", "what_changes": "the face", "about": "These values are gathered from the members' own records, and the series may have further members that aren't given here. A pair of members is compared in the methods that have both. The methods disagree on it if two put it in opposite orders, each by more than any stated margin, and it's otherwise too close to tell if one is within that margin. Signs are counted likewise. A percentage is null where the mean size is within the margin. Agreement between methods doesn't show that they're right.", "quantities": [{"quantity": "the reaction's energy, in eV", "methods_and_checks": ["Plane-wave PAW DFT. rev-vdW-DF2 made the structures and vibrations, from starts that learned potentials proposed, and r²SCAN+rVV10, optB88-vdW and RPBE are single points on those structures. optB88-vdW is close kin to rev-vdW-DF2, so their agreement shows little, and RPBE has no dispersion, so it binds large fragments too weakly. A star marks what is adsorbed. Each fragment is alone in its cell on a clean face, where a film that grows is crowded and rough. Energies are electronic, with no zero-point energy unless they say so. Against 9 binding energies of H, O and small molecules on Ru, Rh and Ir, derived from measurements, the mean absolute error was 0.33 eV (29% of the mean size) in rev-vdW-DF2, 0.49 (43%) in r²SCAN+rVV10, 0.33 (29%) in optB88-vdW and 0.29 (25%) in RPBE. In rev-vdW-DF2, all of them were too strong. RPBE's error is mostly that of NH₃ and two alkanes, which it binds too weakly or not at all. In rev-vdW-DF2, 7 differences between them of over 0.2 eV (0.61 on average) were 25% off, and 100% had the right sign. So rev-vdW-DF2 missed our pass mark (0.2 eV and 25%, with differences under 50% off and 85% right in sign). Trends between faces are barely tested. No measured case had a halogen, a precursor or a large ligand, or was on Mo or a compound. In all 26 whole reactions that were checked against tabulated enthalpies (of metal halides, carbonyls and RuO₄), all four methods put the way from the gaseous precursor to the film too far uphill, by a mean 1.6 to 1.9 eV a molecule (47% to 57% of the mean size). Their spread doesn't show this error, and how it's shared among the steps is unknown."], "members": [{"member": "Al₃Ti(110)", "rev-vdW-DF2": 0.5, "r²SCAN+rVV10": 0.55, "optB88-vdW": 0.55, "RPBE": 0.39}, {"member": "γ-TiAl(110)", "rev-vdW-DF2": 0.42, "r²SCAN+rVV10": 0.48, "optB88-vdW": 0.47, "RPBE": 0.38}], "agreement": {"margin": 0.05, "all methods but RPBE": {"on_each_member's_sign": {"agree": 2, "disagree": 0}, "on_each_pair's_order": {"agree": 1, "disagree": 0}}, "all methods": {"on_each_member's_sign": {"agree": 2, "disagree": 0}, "on_each_pair's_order": {"agree": 0, "disagree": 0, "too_close_to_tell": 1}}, "r²SCAN+rVV10 against rev-vdW-DF2": {"on_each_member's_sign": {"agree": 2, "disagree": 0}, "on_each_pair's_order": {"agree": 1, "disagree": 0}, "mean_difference": 0.055, "mean_absolute_difference_as_percent_of_the_mean_size": 12.0, "mean_absolute_difference_in_changes_between_members_as_percent_of_their_mean_size": 12.5}, "optB88-vdW against rev-vdW-DF2": {"on_each_member's_sign": {"agree": 2, "disagree": 0}, "on_each_pair's_order": {"agree": 1, "disagree": 0}, "mean_difference": 0.05, "mean_absolute_difference_as_percent_of_the_mean_size": 10.9, "mean_absolute_difference_in_changes_between_members_as_percent_of_their_mean_size": 0.0}, "RPBE against rev-vdW-DF2": {"on_each_member's_sign": {"agree": 2, "disagree": 0}, "on_each_pair's_order": {"agree": 0, "disagree": 0, "too_close_to_tell": 1}, "mean_difference": -0.075, "mean_absolute_difference_as_percent_of_the_mean_size": 16.3, "mean_absolute_difference_in_changes_between_members_as_percent_of_their_mean_size": 87.5}}}, {"quantity": "the barrier, as the rise from the reactants to the highest of them, the top and the products, in eV", "methods_and_checks": ["Plane-wave PAW DFT. rev-vdW-DF2 made the structures and vibrations, from starts that learned potentials proposed, and r²SCAN+rVV10, optB88-vdW and RPBE are single points on those structures. optB88-vdW is close kin to rev-vdW-DF2, so their agreement shows little, and RPBE has no dispersion, so it binds large fragments too weakly. A star marks what is adsorbed. Each fragment is alone in its cell on a clean face, where a film that grows is crowded and rough. Energies are electronic, with no zero-point energy unless they say so. Against 15 barriers of small molecules on Ru, Rh, Ir and NiAl, derived from measurements (three are those of functionals that match molecular beams, one of them RPBE), the mean absolute error was 0.41 eV (46% of the mean size) in rev-vdW-DF2, 0.50 (55%) in r²SCAN+rVV10, 0.35 (39%) in optB88-vdW and 0.16 (18%) in RPBE. On average rev-vdW-DF2 put the 7 from the gas 0.56 eV (77%) too low, the 5 splittings on the surface 0.29 eV (31%) too low and the 3 recombinations 0.28 eV (22%) too high. In rev-vdW-DF2, 29 differences between them of over 0.2 eV (0.87 on average) were 58% off, and 86% had the right sign. So rev-vdW-DF2 missed our pass mark (0.2 eV and 25%, with differences under 50% off and 85% right in sign). RPBE met it. Trends between faces are barely tested. No measured case had a halogen, a precursor or a large ligand, or was on Mo or a silicide. In all 26 whole reactions that were checked against tabulated enthalpies (of metal halides, carbonyls and RuO₄), all four methods put the way from the gaseous precursor to the film too far uphill, by a mean 1.6 to 1.9 eV a molecule (47% to 57% of the mean size). Their spread doesn't show this error, and how it's shared among the steps is unknown."], "members": [{"member": "Al₃Ti(110)", "rev-vdW-DF2": 0.86, "r²SCAN+rVV10": 0.97, "optB88-vdW": 0.89, "RPBE": 0.88}, {"member": "γ-TiAl(110)", "rev-vdW-DF2": 0.83, "r²SCAN+rVV10": 0.97, "optB88-vdW": 0.86, "RPBE": 0.89}], "agreement": {"margin": 0.05, "all methods but RPBE": {"on_each_member's_sign": {"agree": 2, "disagree": 0}, "on_each_pair's_order": {"agree": 0, "disagree": 0, "too_close_to_tell": 1}}, "all methods": {"on_each_member's_sign": {"agree": 2, "disagree": 0}, "on_each_pair's_order": {"agree": 0, "disagree": 0, "too_close_to_tell": 1}}, "r²SCAN+rVV10 against rev-vdW-DF2": {"on_each_member's_sign": {"agree": 2, "disagree": 0}, "on_each_pair's_order": {"agree": 0, "disagree": 0, "too_close_to_tell": 1}, "mean_difference": 0.125, "mean_absolute_difference_as_percent_of_the_mean_size": 14.8, "mean_absolute_difference_in_changes_between_members_as_percent_of_their_mean_size": null}, "optB88-vdW against rev-vdW-DF2": {"on_each_member's_sign": {"agree": 2, "disagree": 0}, "on_each_pair's_order": {"agree": 0, "disagree": 0, "too_close_to_tell": 1}, "mean_difference": 0.03, "mean_absolute_difference_as_percent_of_the_mean_size": 3.6, "mean_absolute_difference_in_changes_between_members_as_percent_of_their_mean_size": null}, "RPBE against rev-vdW-DF2": {"on_each_member's_sign": {"agree": 2, "disagree": 0}, "on_each_pair's_order": {"agree": 0, "disagree": 0, "too_close_to_tell": 1}, "mean_difference": 0.04, "mean_absolute_difference_as_percent_of_the_mean_size": 4.7, "mean_absolute_difference_in_changes_between_members_as_percent_of_their_mean_size": null}}}]}